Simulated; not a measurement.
{"formula": "Ca6As3P", "space_group": "P2_1/c", "property": "surface energy and band edges", "of": {"face": "(0 0 1)", "termination": "half a plane of Ca2As2, with 2 Ca at 1.85 Å, AsP at 2.62 Å, 2 Ca at 3.39 Å and Ca2As2 at 5.21 Å beneath it as cut"}, "method": {"name": "r²SCAN+rVV10 on a slab, with HSE06 for the band edges that are marked so", "program": "dft", "known_error": "In our tests on ten faces, ionisation energies were on average 0.4 eV off in HSE06 and 0.8 in r²SCAN, and up to 1.1 and 1.7 too low (MgO), and seven faces' affinities 0.3 and 0.4 eV off on average, and up to 0.9 and 1.2; the surface energy is untested."}, "notes": ["The band edges are the crystal's own, and leave out the face's states in the gap.", "The cut leaves half of one plane on each side, and a face that ends in a whole plane can have very different values.", "The cut breaks 10.9 Ca–As (2.95 to 3.28 Å) and 3.6 Ca–P (2.83 Å) bonds per nm², besides 3.6 Ca–As (3.73 Å) contacts, for the two new faces together.", "The slab is bare and stoichiometric. A learned potential (PET-OMat) chose its cut and starting positions, from which r²SCAN+rVV10 relaxed it, with its middle held. A reconstruction may have been missed.", "The remaining notes are on the crystal's structure and ground state.", "The gap in r²SCAN+rVV10 is typically 20 to 30% too narrow, by our tests."], "caution": "Some of these results are doubtful; see the notes after them.", "values": {"surface_energy_J_per_m2": 1.14, "ionisation_energy_eV": 3.66, "electron_affinity_eV": 2.13, "ionisation_energy_hse06_eV": 3.8, "electron_affinity_hse06_eV": 2.07, "gap_at_face_eV": 0.82, "filled_surface_states_above_valence_top_eV": 0.32, "empty_surface_states_below_conduction_bottom_eV": 0.39, "tensile_surface_stress_averaged_over_directions_N_per_m": -0.4, "outer_atoms_move_out_from_slab_middle_A": {"As": -0.42, "Ca": -0.09}}, "structure": {"cell": {"a": 7.226, "b": 7.651, "c": 12.611, "beta": 124.7}, "sites": [["Ca", "4e", 0.1183, 0.186, 0.4295], ["Ca", "4e", 0.2369, 0.6935, 0.4225], ["Ca", "4e", 0.4001, 0.078, 0.2528], ["As", "2a", 0, 0, 0], ["As", "4e", 0.2233, 0.0725, 0.7474], ["P", "2d", 0.5, 0, 0.5]], "relaxed_in": "r²SCAN+rVV10", "starting_structure": "a calculated one from the Alexandria database", "slab": {"atoms": 40, "thickness_A": 20.7, "surface_cell": {"a": 7.23, "b": 7.65, "gamma": 90.0}}}, "ground_state": {"method": "r²SCAN+rVV10", "program": "dft", "energy_above_hull_meV_per_atom": 55, "magnetic_order": "none"}, "notes_on_the_results": {"notes": ["Another cut of this face, which the learned potential puts about as low or lower, wasn't calculated to the end or failed a check."]}, "run_times": {"this_property": ["The learned potential PET-OMat, first guess at the structure, which DFT may not use (20 atoms): 9 s on 4 vCPUs (AMD EPYC).", "The learned potential PET-OMat, screening and relaxations of candidate slabs, 3 runs (at most 128 atoms): from 39 s (1 face) to 10 min (12 faces) on 16 vCPUs, summing to 14 min.", "r²SCAN+rVV10 relaxation in a fixed cell, 5 runs (cell with vacuum): from 16 s (20 atoms, 9 k-points, 6 steps) to 59 s (40 atoms, 12 k-points, 6 steps) on 16 vCPUs (AMD EPYC), summing to 3.3 min.", "r²SCAN+rVV10 single point, 10 runs: from 12 s (40 atoms, 6 k-points, cell with vacuum) to 1.9 min (40 atoms, 64 k-points, cell with vacuum) on 16 vCPUs, summing to 8.3 min.", "r²SCAN+rVV10 single point, 4 runs (20 atoms): from 20 s (3×3×3 k-mesh) to 49 s (9 k-points, cell with vacuum) on 4 vCPUs, summing to 2.4 min.", "r²SCAN+rVV10 single point with band energies, 2 runs (cell with vacuum): 60 s (40 atoms, 16 k-points, bands at 16 k-points) and 82 s (60 atoms, 6 k-points, bands at 14 k-points) on 16 vCPUs (AMD EPYC).", "r²SCAN+rVV10 single point with band energies, 2 runs (20 atoms, bands at 1 k-point): 17 s (18 k-points) and 20 s (24 k-points) on 4 vCPUs (AMD EPYC).", "HSE06 single point (20 atoms, 24 k-points): 27 s on 32 vCPUs (Intel Xeon).", "HSE06 single point, 2 runs (cell with vacuum): 45 s (20 atoms, 9 k-points) and 68 s (40 atoms, 4 k-points) on 16 vCPUs (AMD EPYC).", "Together these used 8.4 vCPU-hours.", "These runs were for 4 cuts of its faces together."]}}